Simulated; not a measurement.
{"formula": "Rh2Ga9", "space_group": "Pc", "property": "orbital make-up of the electronic states", "method": {"name": "r²SCAN, with Löwdin's projections of the states", "program": "our DFT code", "known_error": "In our tests on 61 crystals, our DFT code and VASP agreed within 0.05 eV on a centre and 1 point on a share nine times in ten, but another choice of orbitals often changes a share by 10 to 60% of itself, and typically moves a centre by 0.1 eV, or by 0.3 for an early metal's d and 0.7 for a metal's p."}, "notes": ["Our DFT code projects the states on free atoms' orbitals, made orthogonal by Löwdin's method, and our own script averages over energy, so counts and shares are approximate.", "A shell's centre is the mean energy of the middle 80% of its filled states, over all its element's atoms, and its marks are the means around their 10% and 90% points. Its count includes its share of the bonds, so a formally empty shell has one too.", "Energies are from the Fermi level, and states are counted down to −12 eV, or −17 for Ga 4s and Ga 4p. A shell may have gaps between its marks, so its centre is a mean and needn't be a level. Weight in a distant band can pull a mark far out, and the centre too.", "Densities of states are of both spins, and are converged to about 5%, except beside narrow peaks and in dips. Those at the Fermi level are averaged over about 0.1 eV, so beside a steep edge they take in its tail.", "The rest of the states lies in shells that aren't named, such as most elements' outer s, or in no orbital, as between the atoms. Most metals' empty p shells aren't projected on, so their neighbours' counts and shares take in part of that weight."], "structure": {"cell": {"a": 6.428, "b": 6.39, "c": 8.739, "beta": 93.5}, "sites": [["Rh", "2a", 0, 0.114, 0], ["Rh", "2a", 0.4837, 0.3795, 0.3381], ["Ga", "2a", 0.1477, 0.4384, 0.1545], ["Ga", "2a", 0.1454, 0.2499, 0.4391], ["Ga", "2a", 0.3431, 0.2515, 0.8887], ["Ga", "2a", 0.3626, 0.0611, 0.1712], ["Ga", "2a", 0.5502, 0.3772, 0.6236], ["Ga", "2a", 0.6323, 0.03, 0.4658], ["Ga", "2a", 0.8046, 0.2221, 0.2296], ["Ga", "2a", 0.8216, 0.4321, 0.8977], ["Ga", "2a", 0.9774, 0.1664, 0.7049]], "relaxed_in": "r²SCAN", "starting_structure": "a measured one from the Crystallography Open Database"}, "values": {"filled_shells": {"Rh 4d": {"electrons_per_atom": 8.3, "centre_eV": -3.32, "lower_mark_eV": -5.4, "upper_mark_eV": -1.6}, "Ga 4s": {"electrons_per_atom": 1.1, "centre_eV": -6.36, "lower_mark_eV": -10.3, "upper_mark_eV": -1.8}, "Ga 4p": {"electrons_per_atom": 1.9, "centre_eV": -4.2, "lower_mark_eV": -9.2, "upper_mark_eV": -0.9}}, "states_at_the_fermi_level_per_eV_per_atom": 0.22, "mean_states_per_eV_per_atom_in_ranges_from_the_fermi_level": {"−1.5 to 0 eV": 0.34, "−0.3 to 0 eV": 0.23, "0 to 0.3 eV": 0.21, "0 to 1.5 eV": 0.28}, "shares_at_the_fermi_level_percent": {"Ga 4p": 63, "Ga 4s": 18, "Rh 4d": 16, "the rest": 3}, "states_at_the_fermi_level_per_eV_per_atom_of_its_element": {"Rh 4d": 0.19, "Ga 4s": 0.048, "Ga 4p": 0.17}}, "ground_state": {"method": "r²SCAN", "program": "our DFT code", "energy_above_hull_meV_per_atom": 5, "magnetic_order": "none"}, "notes_on_the_results": {"notes": ["Within 1.5 eV of the Fermi level the density of states, per eV and atom and averaged over about 0.1 eV, is highest (0.54) at −1.45 eV. Within 1.5 eV of the Fermi level it is lowest (0.19) at +0.25 eV."]}, "run_times": {"this_property": ["Our DFT code, r²SCAN single point with density of states (22 atoms, 144 k-points, 880-point k-mesh for the density of states): 3.9 min on 16 vCPUs (AMD EPYC)."]}}